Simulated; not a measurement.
{"formula": "(H3O)SbBr6·2H2O", "space_group": "P2_1/c", "property": "Mössbauer parameters", "of": {"nucleus": "121Sb"}, "method": {"name": "r²SCAN+rVV10", "program": "dft", "known_error": "In our tests its isomer shifts missed 16 measured ones by 0.5 mm/s on average, and its quadrupole couplings missed 83 measured ones of various elements, three of them Sb's, by 10% in the median."}, "notes": ["The parameters are for atoms at rest. Velocities are for the γ ray of 37.13 keV. The coupling is eQVzz, for the ground level's tabulated quadrupole moment Q of −543 mb (Stone, IAEA, INDC(NDS)-0833, 2021).", "The isomer shift is against InSb, from the density at the nucleus by a straight line that is fitted to the measured shifts of 16 sites. In our tests that line put InSb itself at +0.47 mm/s, and not at zero. How well it ranks similar crystals hasn't been tested.", "Spin–orbit coupling is left out, which can move the gradients at and beside Sb. In our tests it moved some heavy elements' by next to nothing, and Bi's in Bi₂Se₃ by over half.", "Where the asymmetry is near 1, the signs and Vzz's axis say little."], "caution": "The crystal's structure or ground state is in some doubt; see the notes after the results.", "structure": {"cell": {"a": 6.971, "b": 13.565, "c": 12.636, "beta": 92.81}, "sites": [["Sb", "4e", 0.1905, 0.1361, 0.3099], ["O", "4e", 0.2203, 0.7297, 0.9657], ["O", "4e", 0.3415, 0.6067, 0.5103], ["O", "4e", 0.3629, 0.0419, 0.8742], ["H", "4e", 0.086, 0.7335, 0.942], ["H", "4e", 0.2266, 0.6802, 0.0217], ["H", "4e", 0.2461, 0.0797, 0.8582], ["H", "4e", 0.2935, 0.6811, 0.4916], ["H", "4e", 0.3385, 0.5596, 0.4501], ["H", "4e", 0.4159, 0.0283, 0.8055], ["H", "4e", 0.4629, 0.5981, 0.5542], ["Br", "4e", 0.0017, 0.1998, 0.7833], ["Br", "4e", 0.1154, 0.5489, 0.1312], ["Br", "4e", 0.0964, 0.0815, 0.1178], ["Br", "4e", 0.2838, 0.1883, 0.5008], ["Br", "4e", 0.3785, 0.5262, 0.8404], ["Br", "4e", 0.493, 0.2209, 0.2453]], "relaxed_in": "r²SCAN+rVV10", "starting_structure": "a calculated one from the Materials Project"}, "values": {"sites": {"Sb": {"isomer_shift_mm_per_s": 2.65, "quadrupole_coupling_mm_per_s": -0.53, "Vzz_1e21_V_per_m2": 1.2, "asymmetry": 0.91, "Vzz_axis": "towards a neighbouring Br"}}}, "ground_state": {"method": "r²SCAN+rVV10", "program": "dft", "energy_above_hull_meV_per_atom": 0, "magnetic_order": "none"}, "notes_on_the_results": {"notes": ["By Löwdin's projections, Sb's valence shell holds 1.41 s and 2.36 p electrons, of which the p orbital along the axis of Vzz holds 0.79 electrons, and the two across it 0.79 each on average. These counts move charge from anions to cations, so they compare only between sites with like neighbours, and to about 0.03 electron. In our tests an imbalance of under 0.2 electron followed the gradient poorly. In a few test crystals an s electron was worth about −19 mm/s of shift, and a p electron +1.", "The remaining notes are on the crystal's structure and ground state.", "In our tests on crystals of molecules, so narrow a gap in r²SCAN+rVV10 was typically 25 to 40% narrower than HSE06's, which may itself be too narrow."]}, "run_times": {"this_property": ["r²SCAN+rVV10 single point with electric field gradients (68 atoms, 45 k-points): 33 s on 16 vCPUs (Intel Xeon).", "r²SCAN+rVV10 single point (68 atoms, 45 k-points): 67 s on 16 vCPUs (Intel Xeon).", "Together these used 27 vCPU-minutes."]}}